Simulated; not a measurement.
{"molecule": "LuF2", "what": "The cross section and rate for the ionisation of lutetium difluoride by electrons, with its polarisability, in the gas", "formula": "F2Lu", "about": "Each species is calculated as one molecule in vacuum, in its lowest form found. Molecules are chosen to fill series, and some have never been made.", "series": ["The ions of MF2, in the gas", "The ions of LuX2, in the gas", "The ions of LuFₙ, in the gas"], "method": {"structure": "The lowest form found of the neutral, a doublet, from starts that the learned potential OrbMol-v2 proposed. It was relaxed in ωB97X-D3(BJ), in PySCF.", "cross_section": "The binary-encounter-Bethe (BEB) model of Kim and Rudd (Phys. Rev. A 50, 3954), a formula with no fitted constant, on the binding and kinetic energies of Hartree–Fock orbitals from PySCF 2.15.1. Those are in def2-TZVP. The level with the largest share (99%) of the orbital that ωB97X-D3(BJ)'s ion lacks is moved to ωB97M-V's vertical ionisation energy, as is any that lies above that, and the others keep Hartree–Fock's energies, which are often too deep. The rates depend strongly on those levels, so they're rougher than the peak. It's the total over all the ions that a collision gives, but leaves out excitation followed by autoionisation. Orbitals of like energies are listed together. Atoms beyond Ne have that basis uncontracted, and SBKJC core potentials, after Huo and Kim (Chem. Phys. Lett. 319, 576). Ionisation from those cores is left out. Lu has def2's core potential.", "on_G₀W₀'s_levels": "The same sum, on ωB97X-D3(BJ)'s orbitals in that basis, with their binding energies from PySCF's G₀W₀ (density-fitted, by analytic continuation), and with no level moved. Each estimates a band of the photoelectron spectrum, without spin–orbit coupling, though beyond about 20 eV a real band often breaks up into satellites. Levels that DFT puts deeper than 40 eV only keep DFT's energies, and are marked so. A level's make-up is Löwdin's, in the free atoms' orbitals. Each spin has levels of its own, which only roughly stand for the ion's multiplets.", "dipole_and_polarisability": "ωB97M-V without its VV10 term, in PySCF, with all electrons in x2c-TZVPPall and diffuse functions. The polarisability is the electronic part alone, from the dipole in small static fields."}, "checks_against_measurements": ["On 1 measured peak cross section of a transition metal's compound, BEB on Hartree–Fock's levels is off by 0.30 Å² (2.0%), but that is too few to judge. BEB on G₀W₀'s levels is off by 9.7%.", "The rates, and the cross sections away from the peak, aren't checked.", "On 23 measured first photoelectron bands of transition metals' compounds (mostly closed shells), G₀W₀ is off by a mean of 0.25 eV (2.6%) and at most 0.7 eV, which passes the limit of 5% that was set beforehand. Their deeper levels aren't checked.", "On 16 measured polarisabilities (of hydrides, halides, three metallocenes and OsO4), ωB97M-V is off by a mean of 0.31 Å³ (3.6%), which passes the limit of 6% that was set beforehand, as do its trends. It had no case like this one, so this counts as unchecked."], "vertical_ionisation_energy_eV": {"ωB97M-V": 7.02, "PBE0-D3(BJ)": 7.15, "r²SCAN-D4": 7.12, "B2GP-PLYP-D3(BJ)": 7.08, "CCSD(T)": 6.97}, "Hartree–Fock_orbitals_[binding_eV,kinetic_eV,electrons]": [[7.0, 18.7, 1, "moved to the ionisation energy"], [16.0, 87.2, 4], [16.2, 83.2, 4], [16.6, 89.6, 2], [17.0, 90.6, 2], [24.8, 848.7, 14], [37.5, 113.3, 2], [38.6, 108.4, 2], [39.7, 100.0, 2], [42.0, 98.7, 2], [43.0, 93.9, 2], [75.2, 103.6, 2], [181.6, 688.6, 10], [369.1, 289.8, 6], [554.4, 230.5, 2], [713.7, 1013.4, 4]], "BEB_cross_section_Å²": {"8 eV": 0.21, "10 eV": 0.628, "12 eV": 0.967, "15 eV": 1.34, "20 eV": 2.19, "30 eV": 3.65, "50 eV": 5.08, "70 eV": 5.68, "100 eV": 5.91, "200 eV": 5.39, "500 eV": 3.76, "1000 eV": 2.55}, "its_peak": {"eV": 104, "Å²": 5.91}, "BEB_rate_coefficient_for_Maxwellian_electrons_m³_per_s": {"kT = 2 eV": {"value": 6.1e-16, "with_the_methods'_highest_and_lowest_ionisation_energies": [5.6e-16, 6.3e-16]}, "kT = 3 eV": {"value": 2.7e-15, "with_the_methods'_highest_and_lowest_ionisation_energies": [2.5e-15, 2.8e-15]}, "kT = 5 eV": {"value": 1.1e-14, "with_the_methods'_highest_and_lowest_ionisation_energies": [1e-14, 1.1e-14]}, "kT = 10 eV": {"value": 4.2e-14, "with_the_methods'_highest_and_lowest_ionisation_energies": [4.1e-14, 4.2e-14]}}, "on_G₀W₀'s_levels": {"G₀W₀_levels_[binding_eV,kinetic_eV,electrons,make-up]": [[7.2, 24.3, 1, "72% Lu 6s"], [13.7, 106.6, 2, "96% F 2p"], [14.1, 93.8, 6, "91% F 2p"], [14.4, 103.3, 2, "88% F 2p"], [14.8, 112.1, 2, "87% F 2p"], [17.1, 839.2, 14, "98% Lu 4f"], [33.3, 117.1, 2, "68% F 2s, 26% Lu 5p"], [34.4, 112.2, 2, "74% F 2s"], [37.4, 100.9, 3, "94% Lu 5p"], [38.2, 95.3, 3, "74% Lu 5p, 22% F 2s"], [67.8, 107.4, 2, "99% Lu 5s", "DFT's"], [157.4, 696.5, 10, "100% Lu 4d", "DFT's"], [334.2, 287.2, 6, "100% Lu 4p", "DFT's"], [514.0, 231.0, 2, "100% Lu 4s", "DFT's"], [672.3, 1012.9, 4, "100% F 1s", "DFT's"]], "BEB_cross_section_Å²": {"8 eV": 0.134, "10 eV": 0.478, "12 eV": 0.767, "15 eV": 1.22, "20 eV": 2.43, "30 eV": 4.14, "50 eV": 5.84, "70 eV": 6.55, "100 eV": 6.87, "200 eV": 6.36, "500 eV": 4.55, "1000 eV": 3.13}, "its_peak": {"eV": 108, "Å²": 6.88}, "BEB_rate_coefficient_for_Maxwellian_electrons_m³_per_s": {"kT = 2 eV": 4.8e-16, "kT = 3 eV": 2.3e-15, "kT = 5 eV": 1.1e-14, "kT = 10 eV": 4.6e-14}, "agreement": "Its first level, at 7.22 eV, is 3% above ωB97M-V's vertical ionisation energy. Its peak is 16% above that on Hartree–Fock's levels, and its rate at kT = 3 eV is 13% below theirs."}, "in_ωB97M-V": {"dipole_moment_D": 2.85, "mean_polarisability_Å³": 11.2}, "atoms_in_ωB97X-D3(BJ)_Å": "Lu 0.000 0.000 0.000; F -1.820 -0.490 0.487; F 0.984 -1.192 -1.184", "run_times": ["ωB97X-D3(BJ) relaxations of a neutral species, with its vibrations, and its single points in four functionals and with spin–orbit coupling, and its ions at that structure, its Hartree–Fock orbitals and its dipole in small fields, in PySCF (3 atoms): 406 s on 4 vCPUs (AMD EPYC).", "ωB97X-D3(BJ) single points of a neutral and its cation, with the neutral's Hartree–Fock orbitals and G0W0 levels, in PySCF (3 atoms): 78 s on 4 vCPUs (AMD EPYC)."]}